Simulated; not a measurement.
{"series": "XPS lines: Sb in place of the Si on the dangling bonds in a stack of HfO₂ on Si(001)", "what_changes": "the site. The atom with the hole differs too, as each member says", "about": "These values are gathered from the members' own records, and the series may have further members that aren't given here. A pair of members is compared in the methods that have both. The methods disagree on it if two put it in opposite orders, each by more than any stated margin, and it's otherwise too close to tell if one is within that margin. Signs are counted likewise. A percentage is null where the mean size is within the margin. Agreement between methods doesn't show that they're right.", "quantities": [{"quantity": "the change that the defect makes in an atom's O 1s binding energy, in eV, with the defect in charge 0", "methods_and_checks": ["XPS binding energies by ΔSCF in VASP 6.6.1, with plane waves to 420 eV and PAW potentials, in the screened hybrid HSE06, the meta-GGA r²SCAN and the GGA PBEsol, each self-consistent. A binding energy is the total energy with one core electron taken from one atom, less the ground state's, with the atoms held. The valence electrons relax about the hole. The hole is spherical and has no spin, and the other core electrons are frozen, so there are no multiplets, spin–orbit splittings, satellites or widths. The structures were relaxed beforehand in our DFT code's HSE06. The runs have the one k-point (¼, ¼, ¼). The electron leaves the cell, and the hole's periodic images are removed by this study's own solution of Komsa and Pasquarello's model, with the layers' calculated optical permittivities. That leaves a lone hole at its nearest interface, with the thick layer on each side going on for ever, and with any layer of under 8.5 Å between them as it is. No layer has free carriers. The defect has the lowest form that a search found near its site, from starts that were built by rule or proposed by learned potentials. It's named as it was built, and its bonds show what it became. Only a few of the added and near atoms have a hole. Most near ones were picked for a bond to an added atom or for the largest change of their potential in our DFT code, so they aren't typical. Each charge has the spin that a search for lower electronic states found in our DFT code, and keeps it with the hole. Of the charges that stayed at the defect, those given are up to three that HSE06 has lowest as the Fermi level crosses the gap of Si, with the one at its top, and the neutral one of a bare O vacancy. None under −4 was tried, and those over +4 only for some impurities and added protons. The defect's own images are removed by that model too, with static permittivities, and its cell is lined up with the clean stack at the far atoms. Each binding energy is calculated as a difference from the same line in a gas, and put on an absolute scale by the measured O 1s at 539.9 eV in H₂O (as given in Huang, J. Chem. Theory Comput., 20, 7990, 2024). A shift uses no measured value. The valence edge of Si is its bulk's, at the layer's middle in the clean stack, in each functional's own bands, and a crystal's includes spin–orbit coupling. Its distance from this cell's last filled level is our DFT code's, with r²SCAN's for PBEsol. A measurement from the Fermi level is higher by that level's height over the edge. Against measurements, this study's HSE06 values (r²SCAN's at metals) were off on average by 0.32 eV (28.4%) in 55 shifts of atoms at interfaces or defects (with the right sign in 50 of the 51 of 0.3 eV or more), 0.33 eV (12.1%) in 16 shifts between layers (with the right sign in 16 of the 16 of 0.3 eV or more) and 0.42 eV (42% of a typical shift of 1 eV) in 38 lines counted from another element's or from a metal's Fermi level. Our marks are 25% with nine right signs in ten for each of the first two groups, and 0.5 eV for the third. By those, the first misses. Without GeO₂'s values, whose miss led us to change Ge's PAW file, the first group was 0.29 eV (26.6%) off, and the first misses. 49 more measured values have no calculated one. A measured peak's assignment to a bonding is itself often inferred, and some were measured on another shell, as Ga's and Ge's 3d. Of the shifts in the first two groups, O's 12 were 0.50 eV (32.1%) off. As a test of the frozen core, HSE06's shifts between gas molecules were set against all-electron ΔSCF in PySCF: O 1s was, on average over 15 shifts, 0.02 eV (1%) off. Each value is one atom's, in one small model, and atoms of one bonding differ by a few tenths of an eV in a glass. The core is frozen but for the hole."], "members": [{"member": "a dangling bond on Si, backed by three Si, with Sb in place of the Si (built at H124 and Si6), 0.3 Å into the Si from interface 2: O158, 4.0 Å from the defect's centre, with bonds to four Hf", "HSE06": -0.08, "r²SCAN": -0.07, "PBEsol": -0.06}, {"member": "a dangling bond on Si, backed by two Si and one O, with Sb in place of the Si (built at H113 and Si102), 0.1 Å into the Si from interface 1: O107, bonded to the added Sb, with bonds to one Sb and one Si", "HSE06": -0.79, "r²SCAN": -0.8, "PBEsol": -0.75}], "agreement": {"margin": 0.1, "all methods": {"on_each_member's_sign": {"agree": 1, "disagree": 0, "too_close_to_tell": 1}, "on_each_pair's_order": {"agree": 1, "disagree": 0}}, "r²SCAN against HSE06": {"on_each_member's_sign": {"agree": 1, "disagree": 0, "too_close_to_tell": 1}, "on_each_pair's_order": {"agree": 1, "disagree": 0}, "mean_difference": 0.0, "mean_absolute_difference_as_percent_of_the_mean_size": 2.3, "mean_absolute_difference_in_changes_between_members_as_percent_of_their_mean_size": 2.8}, "PBEsol against HSE06": {"on_each_member's_sign": {"agree": 1, "disagree": 0, "too_close_to_tell": 1}, "on_each_pair's_order": {"agree": 1, "disagree": 0}, "mean_difference": 0.03, "mean_absolute_difference_as_percent_of_the_mean_size": 6.9, "mean_absolute_difference_in_changes_between_members_as_percent_of_their_mean_size": 2.8}}}, {"quantity": "the added atom's Sb 3d binding energy from the valence edge of Si, less that of gaseous SbH₃ from the vacuum, in eV, with the defect in charge 0", "methods_and_checks": ["XPS binding energies by ΔSCF in VASP 6.6.1, with plane waves to 420 eV and PAW potentials, in the screened hybrid HSE06, the meta-GGA r²SCAN and the GGA PBEsol, each self-consistent. A binding energy is the total energy with one core electron taken from one atom, less the ground state's, with the atoms held. The valence electrons relax about the hole. The hole is spherical and has no spin, and the other core electrons are frozen, so there are no multiplets, spin–orbit splittings, satellites or widths. The structures were relaxed beforehand in our DFT code's HSE06. The runs have the one k-point (¼, ¼, ¼). The electron leaves the cell, and the hole's periodic images are removed by this study's own solution of Komsa and Pasquarello's model, with the layers' calculated optical permittivities. That leaves a lone hole at its nearest interface, with the thick layer on each side going on for ever, and with any layer of under 8.5 Å between them as it is. No layer has free carriers. The defect has the lowest form that a search found near its site, from starts that were built by rule or proposed by learned potentials. It's named as it was built, and its bonds show what it became. Only a few of the added and near atoms have a hole. Most near ones were picked for a bond to an added atom or for the largest change of their potential in our DFT code, so they aren't typical. Each charge has the spin that a search for lower electronic states found in our DFT code, and keeps it with the hole. Of the charges that stayed at the defect, those given are up to three that HSE06 has lowest as the Fermi level crosses the gap of Si, with the one at its top, and the neutral one of a bare O vacancy. None under −4 was tried, and those over +4 only for some impurities and added protons. The defect's own images are removed by that model too, with static permittivities, and its cell is lined up with the clean stack at the far atoms. Each binding energy is calculated as a difference from the same line in a gas. A shift uses no measured value. The valence edge of Si is its bulk's, at the layer's middle in the clean stack, in each functional's own bands, and a crystal's includes spin–orbit coupling. Its distance from this cell's last filled level is our DFT code's, with r²SCAN's for PBEsol. A measurement from the Fermi level is higher by that level's height over the edge. Against measurements, this study's HSE06 values (r²SCAN's at metals) were off on average by 0.32 eV (28.4%) in 55 shifts of atoms at interfaces or defects (with the right sign in 50 of the 51 of 0.3 eV or more), 0.33 eV (12.1%) in 16 shifts between layers (with the right sign in 16 of the 16 of 0.3 eV or more) and 0.42 eV (42% of a typical shift of 1 eV) in 38 lines counted from another element's or from a metal's Fermi level. Our marks are 25% with nine right signs in ten for each of the first two groups, and 0.5 eV for the third. By those, the first misses. Without GeO₂'s values, whose miss led us to change Ge's PAW file, the first group was 0.29 eV (26.6%) off, and the first misses. 49 more measured values have no calculated one. A measured peak's assignment to a bonding is itself often inferred, and some were measured on another shell, as Ga's and Ge's 3d. As a test of the frozen core, HSE06's shifts between gas molecules were set against all-electron ΔSCF in PySCF: Sb 3d was, in one shift, 0.10 eV (3%) too large. Each value is one atom's, in one small model, and atoms of one bonding differ by a few tenths of an eV in a glass. The core is frozen but for the hole."], "members": [{"member": "a dangling bond on Si, backed by three Si, with Sb in place of the Si (built at H124 and Si6), 0.3 Å into the Si from interface 2: Sb238, added, with bonds to three Si and one Hf", "HSE06": -7.99, "r²SCAN": -7.8, "PBEsol": -7.59}, {"member": "a dangling bond on Si, backed by two Si and one O, with Sb in place of the Si (built at H113 and Si102), 0.1 Å into the Si from interface 1: Sb238, added, with bonds to two Si and one O", "HSE06": -7.11, "r²SCAN": -6.95, "PBEsol": -6.83}], "agreement": {"margin": 0.1, "all methods": {"on_each_member's_sign": {"agree": 2, "disagree": 0}, "on_each_pair's_order": {"agree": 1, "disagree": 0}}, "r²SCAN against HSE06": {"on_each_member's_sign": {"agree": 2, "disagree": 0}, "on_each_pair's_order": {"agree": 1, "disagree": 0}, "mean_difference": 0.175, "mean_absolute_difference_as_percent_of_the_mean_size": 2.3, "mean_absolute_difference_in_changes_between_members_as_percent_of_their_mean_size": 3.4}, "PBEsol against HSE06": {"on_each_member's_sign": {"agree": 2, "disagree": 0}, "on_each_pair's_order": {"agree": 1, "disagree": 0}, "mean_difference": 0.34, "mean_absolute_difference_as_percent_of_the_mean_size": 4.5, "mean_absolute_difference_in_changes_between_members_as_percent_of_their_mean_size": 13.6}}}, {"quantity": "the change that the defect makes in an atom's Si 2p binding energy, in eV, with the defect in charge 0", "methods_and_checks": ["XPS binding energies by ΔSCF in VASP 6.6.1, with plane waves to 420 eV and PAW potentials, in the screened hybrid HSE06, the meta-GGA r²SCAN and the GGA PBEsol, each self-consistent. A binding energy is the total energy with one core electron taken from one atom, less the ground state's, with the atoms held. The valence electrons relax about the hole. The hole is spherical and has no spin, and the other core electrons are frozen, so there are no multiplets, spin–orbit splittings, satellites or widths. The structures were relaxed beforehand in our DFT code's HSE06. The runs have the one k-point (¼, ¼, ¼). The electron leaves the cell, and the hole's periodic images are removed by this study's own solution of Komsa and Pasquarello's model, with the layers' calculated optical permittivities. That leaves a lone hole at its nearest interface, with the thick layer on each side going on for ever, and with any layer of under 8.5 Å between them as it is. No layer has free carriers. The defect has the lowest form that a search found near its site, from starts that were built by rule or proposed by learned potentials. It's named as it was built, and its bonds show what it became. Only a few of the added and near atoms have a hole. Most near ones were picked for a bond to an added atom or for the largest change of their potential in our DFT code, so they aren't typical. Each charge has the spin that a search for lower electronic states found in our DFT code, and keeps it with the hole. Of the charges that stayed at the defect, those given are up to three that HSE06 has lowest as the Fermi level crosses the gap of Si, with the one at its top, and the neutral one of a bare O vacancy. None under −4 was tried, and those over +4 only for some impurities and added protons. The defect's own images are removed by that model too, with static permittivities, and its cell is lined up with the clean stack at the far atoms. Each binding energy is calculated as a difference from the same line in a gas, and put on an absolute scale by the measured Si 2p at 107.3 eV in SiH₄ (as given in Ozaki, arXiv:1607.05544, 2016). A shift uses no measured value. The valence edge of Si is its bulk's, at the layer's middle in the clean stack, in each functional's own bands, and a crystal's includes spin–orbit coupling. Its distance from this cell's last filled level is our DFT code's, with r²SCAN's for PBEsol. A measurement from the Fermi level is higher by that level's height over the edge. Against measurements, this study's HSE06 values (r²SCAN's at metals) were off on average by 0.32 eV (28.4%) in 55 shifts of atoms at interfaces or defects (with the right sign in 50 of the 51 of 0.3 eV or more), 0.33 eV (12.1%) in 16 shifts between layers (with the right sign in 16 of the 16 of 0.3 eV or more) and 0.42 eV (42% of a typical shift of 1 eV) in 38 lines counted from another element's or from a metal's Fermi level. Our marks are 25% with nine right signs in ten for each of the first two groups, and 0.5 eV for the third. By those, the first misses. Without GeO₂'s values, whose miss led us to change Ge's PAW file, the first group was 0.29 eV (26.6%) off, and the first misses. 49 more measured values have no calculated one. A measured peak's assignment to a bonding is itself often inferred, and some were measured on another shell, as Ga's and Ge's 3d. Of the shifts in the first two groups, Si's 36 were 0.20 eV (10.8%) off. As a test of the frozen core, HSE06's shifts between gas molecules were set against all-electron ΔSCF in PySCF: Si 2p was, on average over 5 shifts, 0.26 eV (12%) too large. Each value is one atom's, in one small model, and atoms of one bonding differ by a few tenths of an eV in a glass. The core is frozen but for the hole."], "members": [{"member": "a dangling bond on Si, backed by three Si, with Sb in place of the Si (built at H124 and Si6), 0.3 Å into the Si from interface 2: Si14, bonded to the added Sb, with bonds to three Si and one Sb", "HSE06": 0.26, "r²SCAN": 0.24, "PBEsol": 0.22}, {"member": "a dangling bond on Si, backed by two Si and one O, with Sb in place of the Si (built at H113 and Si102), 0.1 Å into the Si from interface 1: Si94, bonded to the added Sb, with bonds to three Si and one Sb", "HSE06": 0.13, "r²SCAN": 0.12, "PBEsol": 0.11}], "agreement": {"margin": 0.1, "all methods": {"on_each_member's_sign": {"agree": 2, "disagree": 0}, "on_each_pair's_order": {"agree": 1, "disagree": 0}}, "r²SCAN against HSE06": {"on_each_member's_sign": {"agree": 2, "disagree": 0}, "on_each_pair's_order": {"agree": 1, "disagree": 0}, "mean_difference": -0.015, "mean_absolute_difference_as_percent_of_the_mean_size": 7.7, "mean_absolute_difference_in_changes_between_members_as_percent_of_their_mean_size": 7.7}, "PBEsol against HSE06": {"on_each_member's_sign": {"agree": 2, "disagree": 0}, "on_each_pair's_order": {"agree": 1, "disagree": 0}, "mean_difference": -0.03, "mean_absolute_difference_as_percent_of_the_mean_size": 15.4, "mean_absolute_difference_in_changes_between_members_as_percent_of_their_mean_size": 15.4}}}]}